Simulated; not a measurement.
{"formula": "Hf4CuSi", "space_group": "P4/mcc", "property": "relaxed structure and formation energy", "method": {"name": "r²SCAN", "program": "dft", "known_error": "On alloys and other crystals with few anions or none in our tests, it missed measured formation enthalpies by 0.05 eV per atom and volumes by 1.5% on average. Its competing phases and elements may have used any of our builds. Put on one zero, their energies agreed within 0.13 meV per atom in nine of ten, but about one magnetic run in fifty ended in another state."}, "notes": ["A learned potential took the relaxation's first steps, and DFT finished it. No distortion of lower symmetry was looked for, except any that an order of spins or orbitals brings, so the crystal may be unstable against one.", "The values with spin–orbit coupling rest on a further run, with no atom moved. All the others leave it out.", "The hull is built from a list of measured and predicted phases of these elements, in the same method. Most of those were relaxed by a learned potential and then loosely by DFT, which in a few left the potential's cell as it was.", "In our tests the cohesive energies of 22 transition metals missed by 0.4 eV per atom on average, and a compound carries its elements' errors in proportion.", "The states at the Fermi level are averaged over about 0.1 eV.", "The formation energy is relative to hcp Hf, fcc Cu and diamond Si.", "Our list of phases has no other structure of this formula, so none was compared."], "structure": {"cell": {"a": 6.554, "c": 5.175}, "sites": [["Hf", "8m", 0.1564, 0.3435, 0], ["Cu", "2a", 0, 0, 0.25], ["Si", "2c", 0.5, 0.5, 0.25]], "relaxed_in": "r²SCAN", "before_relaxation": {"source": "a calculated one from the Alexandria database", "space_group": "P4/mcc", "cell": {"a": 6.614, "c": 5.141}, "sites": [["Hf", "8m", 0.1559, 0.3453, 0], ["Cu", "2a", 0, 0, 0.25], ["Si", "2c", 0.5, 0.5, 0.25]]}}, "values": {"formation_energy_eV_per_atom": -0.416, "energy_above_hull_meV_per_atom": 56, "cohesive_energy_eV_per_atom": 6.08, "band_gap_eV": 0.0, "states_at_fermi_level_per_eV_per_atom": 1.06, "unenhanced_sommerfeld_coefficient_mJ_per_K2_per_mol_of_atoms": 2.49, "density_g_per_cm3": 12.04, "volume_Å3_per_atom": 18.52, "magnetic_order": "none", "list_of_orders": [{"order": "parallel spins", "energy_meV_per_magnetic_atom": -0.4}, {"order": "no moments", "energy_meV_per_magnetic_atom": 0}], "formation_energy_with_spin_orbit_eV_per_atom": -0.419, "band_gap_with_spin_orbit_eV": 0.0, "states_at_fermi_level_with_spin_orbit_per_eV_per_atom": 1.06, "dimensions_of_bonding": 3, "is_polar": false, "nearest_neighbours_Å": {"Cu–Cu": 2.59, "Si–Si": 2.59, "Hf–Cu": 2.79}, "neighbours": {"Hf": "2 Cu at 2.79 Å, 2 Si at 2.79 Å and 11 Hf at 2.90 to 3.50 Å", "Cu": "2 Cu at 2.59 Å and 8 Hf at 2.79 Å", "Si": "2 Si at 2.59 Å and 8 Hf at 2.79 Å"}, "lowest_mixture_of_other_formulas": [{"formula": "Hf2Cu", "space_group": "I4/mmm", "share_of_atoms": 0.5, "formation_energy_eV_per_atom": -0.153, "structure_is_from": "the Materials Project"}, {"formula": "Hf2Si", "space_group": "I4/mcm", "share_of_atoms": 0.5, "formation_energy_eV_per_atom": -0.789, "structure_is_from": "the Materials Project"}], "energy_above_that_mixture_meV_per_atom": 56}, "notes_on_the_results": {"notes": ["This is the lowest state found from eight collinear starts. The list's distances and energies, per Hf or Cu atom, are from rougher runs with fewer k-points, on the structure relaxed from parallel spins. With the two compared states relaxed and with the full k-points, the lowest of them loses its moments."]}, "run_times": {"relaxation_and_ground_state": ["The learned potential PET-MAD, first guess at the structure, which DFT may not use (12 atoms): 11 s on 4 vCPUs (AMD EPYC).", "r²SCAN single point, 16 runs (12 atoms): from 20 s (144 k-points, light settings) to 3.7 min (144 k-points, spin-polarised, light settings) on 4 vCPUs (Intel Xeon), summing to 20 min.", "r²SCAN single point, 4 runs (spin-polarised): from 13 s (24 atoms, 72 k-points, light settings) to 36 s (12 atoms, 384 k-points) on 16 vCPUs, summing to 1.7 min.", "r²SCAN relaxation (12 atoms, 160 k-points, 5 steps): 18 s on 16 vCPUs (Intel Xeon).", "r²SCAN single point with band energies (12 atoms, 200 k-points, bands at 118 k-points): 23 s on 16 vCPUs (Intel Xeon).", "r²SCAN single point with density of states (12 atoms, 108 k-points, 864-point k-mesh for the density of states): 21 s on 16 vCPUs (Intel Xeon).", "r²SCAN+SOC single point with density of states (12 atoms, 108 k-points, 864-point k-mesh for the density of states): 27 s on 16 vCPUs (AMD EPYC).", "Together these used 2.2 vCPU-hours."]}}